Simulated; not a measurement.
{"formula": "Ba2AmS6", "space_group": "P4_2/nmc", "property": "Bader charges", "method": {"name": "r²SCAN+rVV10, with Bader's analysis of the density", "program": "our DFT code", "known_error": "In our tests on over 100 crystals, our DFT code's and VASP's mean charges of an element differed by 0.01 e in the median, and by about 0.3 e at most, in perchlorates, where our DFT code's match a calculation with all the electrons."}, "notes": ["Sites are numbered by element in the order of the structure's list, and are given only where an element's atoms differ by 0.05 e or more.", "A Bader charge is not an oxidation state: in a salt it's usually smaller, and in an alloy it also counts how the atoms share the space.", "Our own script averages the atoms' charges, and gives any maximum of the density on a bond between two like atoms of a non-metal or metalloid to those atoms.", "The values leave out spin–orbit coupling.", "The remaining notes are on the crystal's structure and ground state.", "Nearly all the compounds of Am from which the hull is built are copies of like elements' compounds, so a missing competing phase is likelier than usual.", "A partly filled 5f shell has several states in r²SCAN, and a calculation can end in one that is up to 0.1 eV per atom above the lowest, with another gap and another ranking of the magnetic orders. In our tests against measurement, r²SCAN bound trivalent americium too weakly, by about 0.8 eV for each Am atom, and tetravalent by 0.4. So it can make americium divalent where it really isn't.", "The ground state's moments on americium are the spins alone, without the orbital moments that spin–orbit coupling brings. In trivalent americium, the usual kind, the orbital moment cancels the spin, so americium may really have no moment.", "r²SCAN puts the filled 5f levels of americium too high and the empty ones too low, so the real gap may be much wider than r²SCAN's.", "The ground state's two gaps alone don't show whether spin–orbit coupling has inverted the bands.", "r²SCAN+rVV10 can choose the wrong magnetic order, or give one to a crystal that really has none."], "values": {"mean_charges_e": {"Ba": 1.5, "Am": 1.8, "S": -0.8}, "charges_of_unlike_sites_e": {"S1": -1.16, "S2": -0.62}, "mean_basin_volumes_Å3": {"Ba": 26.1, "Am": 17.9, "S": 27.0}}, "structure": {"origin_choice": 2, "cell": {"a": 5.423, "c": 15.794}, "sites": [["Ba", "4c", 0.75, 0.25, 0.1183], ["Am", "2a", 0.75, 0.25, 0.75], ["S", "4d", 0.25, 0.25, 0.2311], ["S", "8g", 0.25, 0.5594, 0.4184]], "relaxed_in": "r²SCAN+rVV10", "starting_structure": "a guess, made by putting other elements into another crystal's structure, with its cell estimated from like compounds, by learned potentials and a fit to DFT's volumes"}, "ground_state": {"method": "r²SCAN+rVV10", "program": "our DFT code", "energy_above_hull_meV_per_atom": 23, "magnetic_order": "ferromagnetic"}, "run_times": {"this_property": ["Our DFT code, r²SCAN+rVV10 single point with Bader charges (18 atoms, 100 k-points, spin-polarised): 19 s on 16 vCPUs (AMD EPYC)."]}}